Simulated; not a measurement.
{"formula": "Gd5O4(TeO3)2I3", "space_group": "C2/m", "property": "electric field gradients and quadrupole couplings", "method": {"name": "r²SCAN", "program": "dft", "known_error": "In our tests on 74 crystals, none a known magnet or with a U, 83 quadrupole couplings lay typically 10% from the measured ones, but small ones can be far off, and in four salts with nearly degenerate d orbitals Fe's Mössbauer splittings were mostly 1.6 to 3 times too large."}, "notes": ["The gradients are for atoms at rest. Vzz is the tensor's principal value of largest size. A coupling is the size of eQVzz/h, for the isotope's tabulated quadrupole moment Q (Stone, IAEA, INDC(NDS)-0833, 2021). A site's number counts its element's sites in the structure's order.", "Spin–orbit coupling is left out, which can move the gradients at and beside Gd, Te and I. In our tests it moved some heavy elements' by next to nothing, and Bi's in Bi₂Se₃ by over half.", "The gradient at Gd1, Gd2 and Gd3 is less sure than the known error says: in our tests on three metals, Gd's was 0.4 to 1.6 times the measured one.", "The gradients are those of the magnetic state, whose order, uneven filling of the orbitals or slight distortion can give a site a gradient or an asymmetry that the structure's symmetry forbids. Where it makes a site's atoms differ, the largest is given. An NQR line leaves out the hyperfine field of that order, which would split it.", "The remaining notes are on the crystal's structure and ground state.", "The gap in r²SCAN is typically 20 to 30% too narrow, by our tests.", "With spin–orbit coupling a gap in r²SCAN is usually too narrow, so it needn't be nearer the real one than the gap without.", "r²SCAN can choose the wrong magnetic order, or give one to a crystal that really has none."], "caution": "Some of these results are doubtful; see the notes after them.", "structure": {"cell": {"a": 12.627, "b": 5.599, "c": 10.915, "beta": 93.04}, "sites": [["Gd", "2a", 0, 0, 0], ["Gd", "4i", 0.2938, 0, 0.0921], ["Gd", "4i", 0.3905, 0, 0.7938], ["Te", "4i", 0.0781, 0, 0.7021], ["I", "2d", 0, 0.5, 0.5], ["I", "4i", 0.1897, 0, 0.3624], ["O", "4i", 0.2154, 0, 0.7693], ["O", "8j", 0.0404, 0.2442, 0.8137], ["O", "8j", 0.1471, 0.2506, 0.0515]], "relaxed_in": "r²SCAN", "starting_structure": "a guess, made by putting other elements into another crystal's structure, and relaxing or resizing it with learned potentials"}, "values": {"sites": {"Gd1": {"Vzz_1e21_V_per_m2": -16.9, "asymmetry": 0.8, "isotope": "155Gd", "quadrupole_coupling_size_MHz": 519, "highest_NQR_line_MHz": 285}, "Gd2": {"Vzz_1e21_V_per_m2": 11.6, "asymmetry": 0.49, "isotope": "155Gd", "quadrupole_coupling_size_MHz": 356, "highest_NQR_line_MHz": 185}, "Gd3": {"Vzz_1e21_V_per_m2": -22.1, "asymmetry": 0.67, "isotope": "155Gd", "quadrupole_coupling_size_MHz": 678, "highest_NQR_line_MHz": 363}, "Te": {"Vzz_1e21_V_per_m2": -46.1, "asymmetry": 0.18}, "I1": {"Vzz_1e21_V_per_m2": 14.9, "asymmetry": 0.86, "Vzz_axis": "along c", "isotope": "127I", "quadrupole_coupling_size_MHz": 248, "highest_NQR_line_MHz": 67.1}, "I2": {"Vzz_1e21_V_per_m2": 6.26, "asymmetry": 0.7, "Vzz_axis": "along a (towards a neighbouring Te)", "isotope": "127I", "quadrupole_coupling_size_MHz": 104, "highest_NQR_line_MHz": 28.9}, "O1": {"Vzz_1e21_V_per_m2": 10.1, "asymmetry": 0.16, "isotope": "17O", "quadrupole_coupling_size_MHz": 6.25, "highest_NQR_line_MHz": 1.87}, "O2": {"Vzz_1e21_V_per_m2": 10.0, "asymmetry": 0.12, "isotope": "17O", "quadrupole_coupling_size_MHz": 6.21, "highest_NQR_line_MHz": 1.86}, "O3": {"Vzz_1e21_V_per_m2": 1.05, "asymmetry": 0.66, "isotope": "17O", "quadrupole_coupling_size_MHz": 0.649, "highest_NQR_line_MHz": 0.182}}}, "ground_state": {"method": "r²SCAN", "program": "dft", "energy_above_hull_meV_per_atom": 0, "magnetic_order": "antiferromagnetic", "kind_of_order_is_decided_in_this_method": false}, "notes_on_the_results": {"notes": ["By Löwdin's projections, I1's p orbital along the axis of Vzz holds 1.78 electrons, and the two across it 1.87 each on average; I2's p orbital along the axis of Vzz holds 1.79 electrons, and the two across it 1.81 each on average. These counts move charge from anions to cations, so they compare only between sites with like neighbours, and to about 0.03 electron. In our tests an imbalance of under 0.2 electron followed the gradient poorly.", "Where the asymmetry is near 1, Vzz's sign and axis say little.", "The remaining notes are on the crystal's structure and ground state.", "The magnetic order is undecided, since the lowest states are too close to rank with confidence.", "The ground state's band edges weren't searched for again with spin–orbit coupling, so its gap with that may be too wide."]}, "run_times": {"this_property": ["r²SCAN single point with electric field gradients (40 atoms, 60 k-points, spin-polarised): 4.7 min on 16 vCPUs (Intel Xeon).", "r²SCAN single point (40 atoms, 60 k-points, spin-polarised): 4.5 min on 16 vCPUs (Intel Xeon).", "Together these used 2.4 vCPU-hours."]}}